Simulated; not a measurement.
{"step": "MoO2(NH)Cl2* → MoO2(NH)Cl* + Cl*", "face": "β-Mo₂N(001)", "about": "Part of a network of reactions for the thermal atomic layer deposition of Mo2N on itself. The slab was cut from the crystal at rev-vdW-DF2's lattice (a = 4.244, c = 7.987 Å), and is 10.3 Å thick, with its lowest 67% of atoms held and Mo and N outermost. In rev-vdW-DF2 it had the lowest surface energy of 12 endings with the film's own formula, of 8 low-index faces that aren't polar, each in its smallest cell. In rev-vdW-DF2's tests of this slab with Cl, CO and an adatom, a finer k-mesh than the energies' moved an energy of adsorption by up to 0.03 eV (1.3%), a wider cell (where the site was the same) by 0.01 eV (0.4%), and more held layers by 0.01 eV (0.6%), where the percentages are of those energies' mean size. In rev-vdW-DF2 3.5% of the bulk crystal's phonon modes are imaginary, down to 125i cm⁻¹, so it may distort, though this slab didn't. By that functional's static energies this ending would take up more N wherever the film is stable, so a lone fragment here binds to a face that would probably be partly covered. Vibrations are taken on a rigid slab, so by the reduced mass the stretch of a bond to one of its N, other than H's, can be a quarter or more too low. The film is taken to be this form of the crystal, though it may grow in another, or be amorphous.", "method": "Plane-wave PAW DFT in our DFT code. rev-vdW-DF2 made the structures and vibrations, from starts that learned potentials proposed, and r²SCAN+rVV10, optB88-vdW and RPBE are single points on those structures. optB88-vdW is close kin to rev-vdW-DF2, so their agreement shows little, and RPBE has no dispersion, so it binds large fragments too weakly. A star marks what is adsorbed. Each fragment is alone in its cell on a clean face, where a film that grows is crowded and rough. Energies are electronic, with no zero-point energy unless they say so. The slab is Mo72N36, with its lowest 72 atoms held, in a cell of 1.08 nm² by 27.5 Å, with a dipole correction. Its k-mesh is 2×2 shifted for structures and 3×3 shifted for energies, which are extrapolated from a Gaussian smearing of 0.2 eV. Each energy had a search for lower electronic states. rev-vdW-DF2's also tested for a magnet, and the other methods have spin only where it found one. Wavenumbers are with the slab held still, so by the reduced mass the stretch of a bond to one of its atoms is too low, by up to about half where that atom is much the lighter. Reactants and products are each at their lowest found, and apart, from runs that aren't among those timed here. Atoms count as bonded within 1.22 times the sum of their covalent radii plus 0.1 Å, and hollows of different stacking aren't told apart.", "search": "The learned potential PET-MAD began 18 scans and 40 guesses with the bonds half made, and refined the lowest, which it also tried at 24 other places. Another learned potential climbed from 32 copies of the lowest tops. DFT tried 3 of the lowest paths, and a lower one may exist. Moves between sites and conformers are taken to be faster than the step. One calculator jumped between all these structures, which is the likely cause of any warning on its trajectory's energy.", "known_errors": ["Against 15 barriers of small molecules on Ru, Rh, Ir and NiAl, derived from measurements (three are those of functionals that match molecular beams, one of them RPBE), the mean absolute error was 0.41 eV (46% of the mean size) in rev-vdW-DF2, 0.50 (55%) in r²SCAN+rVV10, 0.35 (39%) in optB88-vdW and 0.16 (18%) in RPBE. On average rev-vdW-DF2 put the 7 from the gas 0.56 eV (77%) too low, the 5 splittings on the surface 0.29 eV (31%) too low and the 3 recombinations 0.28 eV (22%) too high. In rev-vdW-DF2, 29 differences between them of over 0.2 eV (0.87 on average) were 58% off, and 86% had the right sign. So rev-vdW-DF2 missed our pass mark (0.2 eV and 25%, with differences under 50% off and 85% right in sign). RPBE met it. Trends between faces are barely tested. No measured case had a halogen, a precursor or a large ligand, or was on Mo or a silicide.", "In all 26 whole reactions that were checked against tabulated enthalpies (of metal halides, carbonyls and RuO₄), all four methods put the way from the gaseous precursor to the film too far uphill, by a mean 1.6 to 1.9 eV a molecule (47% to 57% of the mean size). Their spread doesn't show this error, and how it's shared among the steps is unknown.", "A random 162 steps were searched again on PET-MAD alone, about three times as hard and from another seed. In rev-vdW-DF2 its top was over 0.1 eV lower (about 14% of a typical barrier) in 24, and that much higher in 11. Only 10 of the lower ones were converged saddles that lead to the products, and those were at most 0.5 eV lower.", "As a test of the program alone, VASP made r²SCAN+rVV10 single points on the same structures for 1099 steps of smaller fragments without spin. Its barriers differed from our DFT code's by a mean 0.004 eV (0.6% of their mean size), and by at most 0.03."], "outcome": "The top is a saddle that was converged on DFT's forces, with a negative curvature along its mode. DFT relaxations from its two sides gave the structures before and after it. Those could stop at 0.05 eV/Å, so either may be a shelf and no true minimum.", "top_above_the_reactants_eV": {"rev-vdW-DF2": 0.13, "r²SCAN+rVV10": 0.12, "optB88-vdW": 0.12, "RPBE": 0.09, "range": "0.04 eV, 35% of their mean size (0.01 eV without RPBE)"}, "reaction_energy_eV": {"rev-vdW-DF2": -1.21, "r²SCAN+rVV10": -1.31, "optB88-vdW": -1.16, "RPBE": -0.91, "range": "0.40 eV, 35% of their mean size (0.15 eV without RPBE)", "signs": "agree"}, "rates": {"about": "By transition-state theory, at kT/h over the highest in free energy of the top and the two sides, with no tunnelling, diffusion or count of equivalent paths. Where two fragments meet, a constant is per site, and is to be multiplied by both coverages. The adsorbate's atoms vibrate harmonically on a rigid slab, with imaginary modes and those under 50 cm⁻¹ raised to that, which understates the entropy of what is loosely bound.", "°C": [200, 300, 400], "forward": {"rev-vdW-DF2_zero_point_change_to_the_top_eV": -0.02, "rev-vdW-DF2_prefactor_over_the_top_at_300_°C_per_s": "1.1e+13", "log10_rate_constant_per_s": {"rev-vdW-DF2": [11.9, 12.1, 12.3], "r²SCAN+rVV10": [12.0, 12.2, 12.3], "optB88-vdW": [12.0, 12.2, 12.3], "RPBE": [12.3, 12.5, 12.6], "range": [0.4, 0.4, 0.3], "range_without_RPBE": [0.1, 0.1, 0.0]}}, "backward": {"rev-vdW-DF2_zero_point_change_to_the_top_eV": -0.03, "rev-vdW-DF2_prefactor_over_the_top_at_300_°C_per_s": "3.7e+13", "log10_rate_constant_per_s": {"rev-vdW-DF2": [-0.4, 2.1, 3.8], "r²SCAN+rVV10": [-1.5, 1.2, 3.1], "optB88-vdW": [0.2, 2.5, 4.2], "RPBE": [3.1, 5.0, 6.3], "range": [4.6, 3.8, 3.2], "range_without_RPBE": [1.7, 1.3, 1.1]}}}, "in_rev-vdW-DF2": {"apart": {"MoO2(NH)Cl2*": "Mo to 4 Mo; Cl to 1 Mo; N to 1 Mo; O to 1 Mo (×2)", "MoO2(NH)Cl*": "Mo to 4 Mo; Cl to 1 Mo; N to 1 Mo; O to 1 Mo (×2)", "Cl*": "Cl to 2 Mo"}, "along_the_path": {"before": {"eV_against_the_top_on_the_structures_mesh": -0.14, "parting_Mo1–Cl3_Å": 2.67, "bonded": "Mo to 4 Mo; Cl to 1 Mo; N to 1 Mo; O to 1 Mo (×2)"}, "top": {"eV_against_the_top_on_the_structures_mesh": 0.0, "parting_Mo1–Cl3_Å": 3.34, "bonded": "Mo to 4 Mo; Cl to 1 Mo; N to 1 Mo; O to 1 Mo (×2)"}, "after": {"eV_against_the_top_on_the_structures_mesh": -0.13, "parting_Mo1–Cl3_Å": 4.22, "bonded": "Mo to 3 Mo; Cl to 2 Mo; N to 1 Mo; O to 1 Mo (×2)"}}, "at_the_top": {"bonds_to_the_slab_Å": {"Mo1–Mo(s)": [2.83, 2.94, 3.0, 3.42], "Cl3–Mo(s)": [2.44], "N4–Mo(s)": [1.98], "O6–Mo(s)": [1.94], "O7–Mo(s)": [1.96]}, "own_bonds_Å": {"Mo1–Cl2": 2.32, "Mo1–N4": 1.89, "N4–H5": 1.02, "Mo1–O6": 1.9, "Mo1–O7": 1.88}, "bader_charge_e": -1.9, "bader_charges_e": {"Mo1": 1.89, "Cl2": -0.49, "Cl3": -0.58, "N4": -1.11, "H5": 0.39, "O6": -0.99, "O7": -0.99}, "work_function_eV": {"clean": 4.15, "with_it": 5.27}, "d_band_centre_of_the_bonded_atoms_when_clean_eV": -0.3, "largest_move_of_a_slab_atom_Å": 0.2, "wavenumbers_cm-1": "71i 46 48 87 88 120 124 216 247 256 273 351 393 447 489 531 577 598 688 851 3380", "structure_Å": "Mo1 0.00 0.00 1.99; Cl2 0.06 0.14 4.30; Cl3 -2.48 -2.24 1.92; N4 1.35 1.31 1.80; H5 1.87 1.80 2.54; O6 -1.58 1.02 1.77; O7 0.97 -1.59 1.77; Mo(s) -1.75 -1.77 -0.35; Mo(s) 1.32 1.26 -0.17; Mo(s) -1.61 1.19 -0.16; Mo(s) 1.22 -1.69 -0.17"}}, "doubts": ["Some of these results are doubtful; see the notes after them."], "notes_on_the_results": {"doubts": ["MoO2(NH)Cl* had the program's warning on its electronic state: density in vacuum."]}, "run_times": ["a search for a fragment's poses with the learned potential PET-MAD (115 atoms): 1,411 s on 16 vCPUs (AMD EPYC).", "a search for a step's saddles with the learned potential PET-MAD (115 atoms): 1,197 s on 16 vCPUs (Intel Xeon).", "rev-vdW-DF2 search for a saddle and its ends in our DFT code, with the learned potential PET-MAD choosing the steps, 2 runs (115 atoms): 483 to 812 s each on 16 vCPUs (AMD EPYC).", "rev-vdW-DF2 relaxation of a slab in our DFT code (108 atoms): 56 s on 16 vCPUs (AMD EPYC).", "rev-vdW-DF2 single point on a slab in our DFT code, with a search for lower electronic states, 3 runs (108 to 115 atoms): 31 to 1,587 s each on 16 vCPUs (AMD EPYC, Intel Xeon).", "r²SCAN+rVV10 single point on a slab in our DFT code, with a search for lower electronic states, 2 runs (108 to 115 atoms): 227 to 263 s each on 16 vCPUs (AMD EPYC).", "optB88-vdW single point on a slab in our DFT code, with a search for lower electronic states, 2 runs (108 to 115 atoms): 83 to 95 s each on 16 vCPUs (AMD EPYC, Intel Xeon).", "RPBE single point on a slab in our DFT code, with a search for lower electronic states, 2 runs (108 to 115 atoms): 115 to 122 s each on 16 vCPUs (Intel Xeon).", "searches for saddles and their ends with a learned potential, and not DFT (115 atoms): 38 s on one shared H100.", "rev-vdW-DF2 force constants of an adsorbate by finite differences in our DFT code, 2 runs (115 atoms): 576 to 1,401 s each on 16 vCPUs (Intel Xeon)."]}